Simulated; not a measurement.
{"formula": "Ti6FeCo", "space_group": "Amm2", "property": "magnetic ground state among collinear orders", "method": {"name": "r²SCAN", "program": "dft", "known_error": "On metals of V to Ni other than oxides and halides in our tests, it told rightly whether a magnet has a net moment or is an antiferromagnet in 82 of 96, made strong magnets' net moments 14% too large on average, and gave moments to 13 of 22 that have no magnetic order. Its competing phases and elements may have used any of our builds. Put on one zero, their energies agreed within 0.13 meV per atom in nine of ten, but about one magnetic run in fifty ended in another state."}, "notes": ["The moments are spins alone, and a site's is that within a sphere whose radius is about 0.4 of its atom's shortest bond.", "A label such as Ti1 counts that element's sites, in the structure's order.", "r²SCAN puts the magnetic metals Cr, Fe and Co too low in energy beside many of their compounds, so one that has been made can seem unstable, most of all where that element is among its competing phases.", "Plain r²SCAN's moments in the antiferromagnetic metals that we tested were about right where the measured ones are large, but 1 to 2 μB too high where those are about 2 μB or less. Plain r²SCAN also gives moments, small or large, to many metals that have no magnetic order."], "caution": "Some of these results are doubtful; see the notes after them.", "values": {"magnetic_order": "antiferromagnetic", "kind_of_order_is_decided_in_this_method": true, "net_moment_μB_per_formula_unit": 0.0, "site_moments_μB": {"Ti1": [0.07, -0.07], "Ti2": [0.1, -0.1], "Ti3": [0.43, -0.43], "Ti4": [0.2, -0.2], "Fe": [1.34, -1.34], "Co": [0.66, -0.66]}, "list_of_orders": [{"order": "parallel spins (0.1 μB on Ti and 0.6 μB on Fe)", "energy_meV_per_magnetic_atom": 0}, {"order": "the ground state's order (spins opposed in all of the Fe–Ti3 pairs at 2.41 Å, all of the Co–Ti4 pairs at 2.42 Å and none of the Co–Ti3 pairs at 2.89 Å)", "energy_meV_per_magnetic_atom": 0.8}, {"order": "spins opposed in all of the Fe–Ti3 pairs at 2.41 Å, all of the Co–Ti4 pairs at 2.42 Å and half of the Co–Ti3 pairs at 2.89 Å (0.3 μB on only 3/4 of the Ti and 1.1 μB on Fe)", "energy_meV_per_magnetic_atom": 3.0}]}, "structure": {"cell": {"a": 8.228, "b": 2.974, "c": 10.159}, "sites": [["Ti", "2a", 0, 0, 0], ["Ti", "2b", 0.5, 0, 0.1336], ["Ti", "4c", 0.1927, 0, 0.6992], ["Ti", "4c", 0.3069, 0, 0.4336], ["Fe", "2a", 0, 0, 0.3042], ["Co", "2b", 0.5, 0, 0.8318]], "relaxed_in": "r²SCAN", "starting_structure": "a calculated one from the Open Quantum Materials Database"}, "ground_state": {"method": "r²SCAN", "program": "dft", "energy_above_hull_meV_per_atom": 90}, "notes_on_the_results": {"notes": ["By their coarse meshes of k-points, the list's energies can be several meV off.", "Spins are parallel out to 2.97 Å, and opposed in all of the Co–Fe pairs at 4.38 Å and in all of the Co–Co pairs at 5.29 Å. The spins form alternating (101) layers, 3.2 Å apart.", "This is the lowest state found from 19 collinear starts. The list's distances and energies, per Fe or Co atom, are from rougher runs with fewer k-points, on the structure relaxed from parallel spins. With the two compared states relaxed and with the full k-points, this state lies 4.4 meV per Fe or Co atom below parallel spins. The list leaves out further states, from +3.8 up."]}}